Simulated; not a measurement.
{"formula": "VGe2", "space_group": "Fddd", "property": "magnetic ground state among collinear orders", "method": {"name": "r²SCAN", "program": "dft", "known_error": "On metals of V to Ni other than oxides and halides in our tests, it told rightly whether a magnet has a net moment or is an antiferromagnet in 82 of 96, made strong magnets' net moments 14% too large on average, and gave moments to 13 of 22 that have no magnetic order. Its competing phases and elements may have used any of our builds. Put on one zero, their energies agreed within 0.13 meV per atom in nine of ten, but about one magnetic run in fifty ended in another state."}, "notes": ["The moments are spins alone, and a site's is that within a sphere whose radius is about 0.4 of its atom's shortest bond.", "The polarisation is averaged over about 0.1 eV.", "Moments that are too large can reverse the polarisation's sign, as they do in iron.", "In our tests r²SCAN made most magnetic metals' net moments too large, a few by over half. A weak moment can be several times too large, and even a large one may not be real."], "caution": "Some of these results are doubtful; see the notes after them.", "structure": {"origin_choice": 2, "cell": {"a": 4.842, "b": 8.47, "c": 8.573}, "sites": [["V", "8a", 0.125, 0.125, 0.125], ["Ge", "16f", 0.125, 0.4569, 0.125]], "relaxed_in": "r²SCAN", "starting_structure": "a calculated one from the Alexandria database"}, "values": {"magnetic_order": "ferromagnetic", "kind_of_order_is_decided_in_this_method": true, "net_moment_μB_per_formula_unit": 0.77, "magnetisation_T": 0.2, "site_moments_μB": {"V": 0.8, "Ge": -0.04}, "spin_polarisation_at_fermi_level_percent": 43, "list_of_orders": [{"order": "parallel spins", "energy_meV_per_magnetic_atom": 0}, {"order": "spins opposed in 1/4 of the V–V pairs at 3.25 Å, 1/4 at 4.72 Å and half at 6.03 Å", "energy_meV_per_magnetic_atom": 21}, {"order": "spins opposed in 1/4 of the V–V pairs at 3.25 Å, 3/4 at 4.72 Å and half at 6.03 Å", "energy_meV_per_magnetic_atom": 21}, {"order": "spins opposed in half of the V–V pairs at 3.25 Å, half at 4.72 Å and all at 6.03 Å (0.6 μB on V)", "energy_meV_per_magnetic_atom": 25}, {"order": "spins opposed in all of the V–V pairs at 3.25 Å, all at 4.72 Å and none at 6.03 Å", "energy_meV_per_magnetic_atom": 27}]}, "ground_state": {"method": "r²SCAN", "program": "dft", "energy_above_hull_meV_per_atom": 129}, "notes_on_the_results": {"notes": ["By their coarse meshes of k-points, the list's energies can be several meV off.", "Another structure of this formula, one from the Materials Project in space group P6_222, lies 34 meV per atom below the crystal.", "This is the lowest state found from ten collinear starts. The list's distances and energies, per V, are from rougher runs with fewer k-points, on the structure relaxed from parallel spins. With the two compared states relaxed and with the full k-points, the best other state (spins opposed in 1/4 of the pairs at 3.25 Å, 3/4 at 4.72 Å and half at 6.03 Å) lies 15.7 meV per V higher. The list leaves out further states, from +25 up.", "It isn't a half-metal: the majority spin has a gap of 0.13 eV, but the Fermi level lies 0.23 eV below it."]}}